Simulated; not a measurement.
{"formula": "PtCu2Sn4", "space_group": "R-3m", "property": "plasma frequency and Fermi velocity", "method": {"name": "r²SCAN", "program": "The DFT code and BoltzTraP2 26.3.1", "known_error": "In our tests on 28 metals, its plasma frequencies missed the measured ones by 13% in the median and were mostly too high, most of all in the magnets Fe and FeSn, at 1.7 and 2.6 times the measured."}, "notes": ["BoltzTraP2 interpolated the bands from 144 irreducible k-points. The sums over the Fermi surface are at 300 K, without spin–orbit coupling. The plasma frequency is Drude's, unscreened. All electrons are taken to have one mean free path λ, which isn't calculated. Correlations that make electrons heavier are left out.", "The remaining notes are on the crystal's structure and ground state.", "r²SCAN puts grey tin, the reference for Sn, about 0.1 eV per atom too far below white tin, the metal (against the real difference in Mehl et al., arXiv:2010.07168). So a metal's formation energy can be about 0.1 eV too high for each Sn atom, as our fit to measured intermetallics also finds, with a wide scatter. That changes its energy above the hull only where elemental Sn is a competing phase."], "values": {"plasma_frequency_eV": 6.69, "rms_fermi_velocity_1e5_m_per_s": 10.0, "resistivity_times_mean_free_path_1e-16_ohm_m2": 11.5, "lowest_plasma_frequency_eV": 6.36, "highest_plasma_frequency_eV": 6.85, "resistivity_times_mean_free_path_along_best_axis_1e-16_ohm_m2": 10.9, "resistivity_times_mean_free_path_along_worst_axis_1e-16_ohm_m2": 13.1}, "structure": {"cell": {"a": 4.288, "c": 26.976}, "sites": [["Pt", "3a", 0, 0, 0], ["Cu", "6c", 0, 0, 0.0975], ["Sn", "6c", 0, 0, 0.1999], ["Sn", "6c", 0, 0, 0.379]], "relaxed_in": "r²SCAN", "starting_structure": "a calculated one from the Alexandria database"}, "ground_state": {"method": "r²SCAN", "program": "dft", "energy_above_hull_meV_per_atom": 48, "magnetic_order": "none"}, "notes_on_the_results": {"notes": ["The plasma frequency is 6.85 eV in the ab plane and 6.36 along c, with a root mean square of 6.69. On their own k-mesh, these sums have 0.35 states per eV and atom at the Fermi level.", "The resistivity times λ is 10.9 × 10⁻¹⁶ Ω m² in the ab plane and 13.1 along c, with a harmonic mean of 11.5."]}, "run_times": {"this_property": ["r²SCAN single point with band energies, 2 runs (7 atoms, 392 k-points): 16 s (bands at 66 k-points) and 21 s (bands at 144 k-points) on 4 vCPUs (AMD EPYC).", "r²SCAN single point with band energies (7 atoms, 392 k-points, bands at 320 k-points): 12 s on 16 vCPUs (AMD EPYC).", "BoltzTraP2, band interpolation and Boltzmann transport, 2 runs (7 atoms, 7 bands): 17 s (66 irreducible k-points) and 19 s (144 irreducible k-points) on 4 vCPUs (AMD EPYC).", "Together these used 8.1 vCPU-minutes."]}}